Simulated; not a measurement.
{"material": "amorphous Ta₅₅Hf₄₅ oxide", "family": "amorphous high-κ oxides", "design": {"base": "Hf", "second": "Ta", "second_percent": 55, "third": null, "third_percent": 0, "fourth": null, "fourth_percent": 0, "nitrogen": 0}, "nominal_atomic_percent": {"Hf": 13.74, "O": 69.47, "Ta": 16.79}, "method": "One cell of this glass, which learned potentials quenched from the melt and DFT then relaxed. One cell's values scatter about the glass's. Springs kept the hot anions from pairing. So fast a quench leaves more disorder than a real glass has, and the composition may really crystallise or unmix. VASP then calculated the cells in r²SCAN+rVV10 at one k-point, without spin. A cell counts as relaxed if no force is over 0.15 eV/Å. A learned potential proposes how the ions follow a strain or a field, and directions in which it slides are pinned. That can leave one cell's modulus a fifth too high. The moduli are Voigt's averages, an upper bound. Neighbours are counted within 1.32 times the cation's usual distance to its three nearest anions, and their means are over the cations. The mean bond length averages each kind of bond's median. The formation energy is from the elements' crystals and molecules, whose runs had their own cutoff and k-meshes, with no correction. The electrons' responses are plain r²SCAN's. The spectrum is of independent electrons on a finer mesh, with the empty bands raised by HSE06's shift. Tauc's line is fitted where α is 30,000 to 200,000 per cm, and no gap is given where it ends well below the cells' lowest transitions. The index is at 633 nm, from ε∞ in a finite field, with that spectrum's dispersion.", "check_against_measurements": {"summary": "Against measurements on dense films and bulk glasses of oxides and oxynitrides, this method's mean error, and its root-mean-square error in a change, were: density 1% low and 5% (45 cases); Young's modulus 18% low and 21% (29 cases); index 1% high and 3% (34 cases); dielectric constant κ 3% low and 37% (76 cases); Tauc gap 13% low and 23% (31 cases, and 1 with no value). Over amorphous materials of all sorts, they were 1% high and 2% for 50 bond lengths, and 1% high and 13% for 53 coordination numbers. No formation energy or thermal conductivity was compared.", "properties": {"density": {"bar": "met", "least_change_taken_as_resolved": "12%"}, "Young's modulus": {"bar": "missed, with an error in a change of 21% (23% among films), against a bar of 11% and 64% for predicting no change", "least_change_taken_as_resolved": "26%"}, "refractive index": {"bar": "missed, with an error in a change of 4.1% among films, against a bar of 3.5% and 19% for predicting no change", "least_change_taken_as_resolved": "7%"}, "dielectric constant κ": {"bar": "missed, with an error in a change of 37% (45% among films), against a bar of 15% and 90% for predicting no change", "least_change_taken_as_resolved": "57%"}, "Tauc gap": {"bar": "missed, with an error in a change of 23%, against a bar of 9% and 39% for predicting no change", "least_change_taken_as_resolved": "26%"}, "mean bond length": {"bar": "missed, with an error in a change of 2.7% among films, against a bar of 2% and 22% for predicting no change", "least_change_taken_as_resolved": "4%"}, "mean coordination number": {"bar": "missed, with an error in a change of 13% (15% among films), against a bar of 10% and 69% for predicting no change", "least_change_taken_as_resolved": "17%"}}}, "atoms_in_the_cell": {"Hf": 13, "O": 71, "Ta": 18}, "density_g_per_cm3": 7.974, "youngs_modulus_gpa": 88.542, "mean_coordination": 5.806, "mean_bond_length_angstrom": 2.015, "formation_energy_ev_per_atom": -3.282, "static_dielectric_constant": 17.513, "refractive_index": 2.057, "tauc_gap_ev": 4.765, "bulk_modulus_gpa": 69.193, "shear_modulus_gpa": 34.406, "electronic_dielectric_constant": 4.079, "hse06_gap_between_levels_at_gamma_ev": 4.514, "failures": [], "structure_from_the_learned_potential": {"cubic_cell_side_angstrom": 11.294, "positions_angstrom": {"Hf": [[5.52, 9.349, 8.225], [8.551, 7.505, 7.311], [7.53, 7.714, 10.608], [3.22, 8.38, 2.519], [3.03, 6.419, 7.509], [9.703, 10.943, 1.241], [2.226, 8.92, 9.954], [7.522, 1.656, 5.091], [5.628, 5.692, 1.56], [10.447, 9.712, 9.015], [0.369, 8.172, 5.969], [4.811, 10.466, 4.508], [5.6, 7.483, 5.485]], "O": [[10.3, 2.976, 7.337], [8.049, 0.838, 0.984], [3.549, 9.867, 8.652], [4.71, 7.637, 7.288], [8.569, 11.2, 5.26], [2.342, 0.659, 2.543], [9.482, 4.281, 0.378], [7.68, 1.629, 7.131], [1.916, 7.883, 0.815], [10.397, 8.373, 7.458], [9.273, 5.708, 3.581], [6.436, 9.134, 4.407], [0.722, 10.213, 5.708], [5.841, 8.565, 9.994], [2.939, 2.749, 9.169], [4.865, 2.11, 7.351], [10.916, 6.22, 1.866], [7.516, 7.033, 1.397], [9.636, 5.775, 7.48], [7.399, 6.35, 5.811], [2.136, 0.975, 7.206], [7.934, 1.446, 9.707], [10.548, 2.024, 9.801], [9.969, 0.038, 7.845], [11.261, 4.477, 9.434], [7.224, 6.521, 8.69], [6.585, 5.647, 10.954], [7.853, 9.676, 0.091], [8.646, 8.617, 9.118], [11.176, 3.836, 2.639], [6.057, 0.032, 9.053], [0.476, 7.172, 4.272], [3.773, 2.034, 0.755], [0.255, 8.299, 10.125], [5.966, 0.751, 4.349], [2.013, 5.086, 3.645], [9.393, 8.277, 5.253], [6.938, 3.631, 5.007], [11.072, 4.623, 5.438], [10.829, 0.061, 2.95], [4.058, 8.327, 4.348], [0.67, 1.7, 4.424], [4.585, 10.301, 6.526], [4.242, 10.139, 2.485], [3.409, 2.93, 5.317], [4.125, 5.801, 5.581], [5.412, 3.034, 9.956], [1.992, 4.245, 7.247], [2.676, 10.429, 0.039], [10.658, 1.777, 1.14], [8.609, 9.914, 2.722], [2.346, 8.435, 6.549], [10.213, 10.759, 10.655], [1.168, 9.979, 8.467], [4.553, 7.291, 1.62], [4.189, 4.916, 0.208], [10.694, 9.123, 1.463], [2.772, 7.192, 9.272], [1.579, 9.443, 3.154], [6.948, 8.744, 6.851], [4.662, 4.299, 2.847], [6.053, 6.295, 3.717], [1.544, 3.581, 0.143], [9.0, 2.254, 3.844], [7.227, 3.735, 8.371], [7.45, 4.662, 2.272], [0.941, 6.448, 7.091], [4.505, 5.158, 8.365], [5.417, 0.069, 0.498], [9.507, 6.93, 11.25], [2.93, 11.079, 5.002]], "Ta": [[7.491, 5.207, 4.245], [10.692, 2.093, 3.123], [3.383, 3.398, 10.892], [6.261, 1.972, 8.598], [8.301, 9.578, 4.459], [11.174, 4.785, 7.53], [0.017, 7.689, 0.646], [1.231, 11.074, 3.972], [9.379, 1.674, 8.307], [2.983, 2.602, 7.258], [6.158, 5.029, 9.189], [7.065, 11.294, 10.98], [3.616, 4.483, 4.332], [10.984, 3.302, 11.051], [3.581, 0.184, 1.212], [2.557, 10.313, 6.958], [8.961, 5.758, 1.498], [0.082, 5.399, 3.826]]}}, "structure_relaxed_by_dft": {"cubic_cell_side_angstrom": 11.182, "positions_angstrom": {"Hf": [[5.489, 9.202, 8.198], [8.341, 7.378, 7.272], [7.324, 7.646, 10.583], [3.267, 8.491, 2.263], [2.929, 6.31, 7.371], [9.718, 10.993, 1.326], [2.232, 8.749, 9.879], [7.664, 1.557, 5.132], [5.56, 5.519, 1.455], [10.231, 9.591, 8.975], [0.296, 8.121, 5.947], [4.857, 10.367, 4.485], [5.379, 7.374, 5.385]], "O": [[10.189, 2.899, 7.279], [8.002, 0.834, 1.225], [3.525, 9.806, 8.655], [4.636, 7.531, 7.233], [8.655, 10.985, 5.249], [2.429, 0.665, 2.527], [9.385, 4.236, 0.381], [7.696, 1.556, 7.155], [1.869, 7.656, 0.771], [10.162, 8.325, 7.429], [9.137, 5.514, 3.556], [6.402, 8.955, 4.288], [0.729, 10.138, 5.669], [5.543, 8.232, 9.918], [2.803, 2.778, 8.973], [4.783, 2.008, 7.285], [10.67, 6.277, 1.93], [7.316, 6.969, 1.615], [9.429, 5.658, 7.262], [7.229, 6.351, 5.621], [2.094, 1.007, 7.084], [7.892, 1.61, 9.719], [10.66, 1.994, 9.789], [9.953, 0.021, 7.78], [11.049, 4.48, 9.32], [7.008, 6.414, 8.606], [6.863, 5.509, 10.952], [7.354, 9.493, 0.247], [8.392, 8.54, 9.075], [0.01, 3.866, 2.417], [6.161, 11.128, 8.998], [0.485, 7.13, 4.253], [3.332, 1.965, 0.438], [0.196, 8.213, 10.014], [6.091, 0.713, 4.387], [2.062, 5.094, 3.537], [9.334, 8.095, 5.183], [6.953, 3.501, 5.144], [10.986, 4.5, 5.291], [10.79, 0.164, 3.068], [4.005, 8.339, 4.189], [0.904, 1.794, 4.433], [4.557, 10.132, 6.515], [4.454, 10.189, 2.462], [3.536, 3.077, 5.164], [3.858, 5.878, 5.501], [5.286, 2.879, 9.876], [1.889, 4.224, 7.094], [2.908, 9.942, 0.327], [10.716, 1.747, 1.17], [8.727, 9.753, 2.693], [2.3, 8.357, 6.517], [9.458, 10.725, 10.498], [1.13, 9.887, 8.467], [4.438, 7.076, 1.667], [4.458, 5.005, 10.891], [10.846, 9.3, 1.284], [2.678, 7.039, 9.18], [1.624, 9.341, 3.129], [6.867, 8.684, 6.744], [4.404, 4.069, 2.363], [5.598, 5.758, 3.791], [1.589, 3.955, 0.068], [9.092, 2.333, 3.925], [7.001, 3.718, 8.294], [7.286, 4.513, 2.293], [0.825, 6.417, 7.037], [4.371, 4.993, 8.188], [5.443, 0.44, 0.431], [9.318, 6.97, 0.04], [2.987, 11.002, 5.004]], "Ta": [[7.367, 5.018, 4.243], [10.78, 2.178, 3.182], [3.34, 3.478, 10.584], [6.212, 1.898, 8.501], [8.256, 9.401, 4.406], [11.001, 4.713, 7.409], [11.161, 7.663, 0.656], [1.335, 10.975, 3.964], [9.394, 1.625, 8.388], [2.955, 2.622, 7.025], [5.945, 4.95, 9.229], [7.161, 0.072, 10.938], [3.75, 4.566, 4.066], [10.962, 3.376, 11.02], [3.67, 0.239, 1.16], [2.546, 10.216, 6.944], [8.753, 5.698, 1.5], [0.137, 5.384, 3.729]]}}, "run_times": ["melt and quench on the learned potential PET-MAD-S 1.6, 6 runs (98 to 102 atoms): 3,656 to 4,637 s each on 4 vCPUs (Intel Xeon).", "r²SCAN+rVV10 relaxation in VASP, 6 runs (98 to 102 atoms): 381 to 3,052 s each on 16 vCPUs (AMD EPYC, Intel Xeon).", "r²SCAN response to a field in VASP, 4 runs (98 to 102 atoms): 1,253 to 2,484 s each on 16 vCPUs (AMD EPYC, Intel Xeon).", "r²SCAN+rVV10 force constants in VASP, 4 runs (98 to 102 atoms): 542 to 942 s each on 16 vCPUs (AMD EPYC, Intel Xeon).", "r²SCAN+rVV10 elastic constants in VASP, 6 runs (98 to 102 atoms): 823 to 1,348 s each on 16 vCPUs (AMD EPYC, Intel Xeon).", "HSE06 levels in VASP, 4 runs (98 to 102 atoms): 168 to 275 s each on 16 vCPUs (AMD EPYC, Intel Xeon).", "r²SCAN optical spectrum in VASP, 4 runs (98 to 102 atoms): 431 to 708 s each on 16 vCPUs (AMD EPYC, Intel Xeon)."]}